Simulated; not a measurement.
{"guest": "Zn", "face": "Co(0001)", "about": "Zn in place of Co, from the face inwards. That bears on whether it gathers at the face of a growing film of Co, or is buried in it.", "method": "Plane-wave PAW DFT in VASP 6.6.1, with its usual datasets at 450 eV. rev-vdW-DF2 made the structures, from the proposals of the learned potential PET-MAD. RPBE, BEEF-vdW and r²SCAN+rVV10 are single points on those, with all lengths scaled to each one's own lattice. The face is an ideal one, in a small cell with no other defect, and energies are electronic unless they say otherwise. The slab is Co54, 10.0 Å thick with its lowest 18 atoms held, in a cell of 0.48 nm² by 23.5 Å. Its k-mesh is 3×3 for structures and 5×5 for energies, which are extrapolated from a Gaussian smearing of 0.2 eV, and have a dipole correction. The slab is a ferromagnet in every run, and rev-vdW-DF2's nonlocal term has its form for spin. Against rev-vdW-DF2's, lengths are +1.7% in RPBE, +1.2% in BEEF-vdW, -0.2% in r²SCAN+rVV10. The guest is counted from solid Zn, and the atom that it replaces from ferromagnetic solid Co.", "search": "One Co atom was replaced in each of 3 of its planes. At each site, PET-MAD relaxed 32 starts up to 1.5 Å off the site, and DFT the lowest one or two that stayed within 2.4 Å of it and left the other atoms on theirs. Any structure in which whole planes of the film had slid was set aside, even if lower, since these values are for the unfaulted film. The guest may be lower between the atoms, on top of the face, or where a neighbour has filled the site, none of which is sought here, and nor is any barrier.", "known_errors": ["Our check against measurements, mostly quoted ones, had only lone atoms in pure metals, with no halogen and only two on a lattice site. It added the interstitials' zero-point energies. For the deepest H's energy against the enthalpy of solution in the bulk, in 14 cases (H), rev-vdW-DF2 was off by a mean 0.11 eV (24% of their mean size), and by 21% in the changes between them, which met our mark. The first figure is 42% in RPBE, 52% in BEEF-vdW and 23% in r²SCAN+rVV10. For the face's state against the deepest, beside the enthalpy of segregation, in 15 cases (C, S, Si and H), rev-vdW-DF2 was off by a mean 0.29 eV (23% of their mean size), and by 56% in the changes between them, which missed our mark. The first figure is 25% in RPBE, 25% in BEEF-vdW and 30% in r²SCAN+rVV10. Those on a lattice site were off by 0.70 eV (50%) and 0.75 eV (79%), against measurements that we had marked beforehand as weak.", "In random samples, the differences between a case's states and tops moved by a mean 0.01 eV (1% of their mean size) and at most 0.10 eV, in 174 cases, with two more k-points each way in rev-vdW-DF2. Lone atoms' formation energies then moved by a mean 0.01 eV (1% of their mean size) and at most 0.14 eV, in 171 cases. The Bader charges' grid wasn't tested.", "Our DFT code, a second code with its own datasets, differed on the energies between states and tops by a mean 0.02 eV (1% of their mean size) and at most 0.14 eV, in 122 cases, and in r²SCAN+rVV10 by a mean 0.02 eV (1% of their mean size) and at most 0.15 eV, in 122 cases. It didn't repeat the formation energies.", "On lattice sites, a larger slab moved those differences in rev-vdW-DF2 by a mean 0.11 eV (13% of their mean size) and at most 0.53 eV, in 18 cases, and the formation energies by a mean 0.09 eV (5% of their mean size) and at most 0.59 eV, in 20 cases.", "Between the atoms, a larger slab moved those differences in rev-vdW-DF2 by a mean 0.08 eV (4% of their mean size) and at most 0.37 eV, in 9 cases, and the formation energies by a mean 0.05 eV (4% of their mean size) and at most 0.20 eV, in 9 cases.", "With three times the starts, on the same potential, 1 of 119 states and 1 of 15 tops were new or over 0.05 eV lower."], "sites": [{"site_under_the_outermost_atoms_Å": 0.0, "the_guest_lies": "in the site", "formation_energy_eV": {"rev-vdW-DF2": -0.57, "RPBE": -0.46, "BEEF-vdW": -0.5, "r²SCAN+rVV10": -0.43, "range": "0.14 eV, 29% of their mean size", "signs": "agree"}, "energy_over_that_at_4.0_Å_eV": {"rev-vdW-DF2": -0.72, "RPBE": -0.67, "BEEF-vdW": -0.71, "r²SCAN+rVV10": -0.69, "range": "0.05 eV, 7% of their mean size", "signs": "agree"}, "in_rev-vdW-DF2": {"move_off_the_site_Å": 0.38, "height_over_the_clean_face's_outermost_atoms_Å": 0.38, "nearest_neighbours_Å": {"Co": [2.52, 2.52, 2.53, 2.53, 2.53, 2.53, 2.72, 2.72, 2.72]}, "bader_charge_e": 0.1, "largest_move_of_a_film_atom_Å": 0.03, "change_of_the_cell's_moment_μB": -2.3, "it_and_its_neighbours_Å": "Zn 0.00 0.00 0.38; Co -2.49 0.00 -0.01; Co -1.25 2.16 -0.01; Co -1.24 -2.16 -0.01; Co 1.25 2.16 -0.01; Co 1.24 -2.16 -0.01; Co 2.50 0.00 -0.01; Co -1.23 0.71 -1.95; Co 0.00 -1.42 -1.95; Co 1.23 0.71 -1.95"}}, {"site_under_the_outermost_atoms_Å": 1.9, "the_guest_lies": "in the site", "formation_energy_eV": {"rev-vdW-DF2": 0.25, "RPBE": 0.33, "BEEF-vdW": 0.32, "r²SCAN+rVV10": 0.39, "range": "0.14 eV, 43% of their mean size", "signs": "agree"}, "energy_over_that_at_4.0_Å_eV": {"rev-vdW-DF2": 0.1, "RPBE": 0.12, "BEEF-vdW": 0.11, "r²SCAN+rVV10": 0.13, "range": "0.03 eV, 26% of their mean size", "signs": "agree"}, "in_rev-vdW-DF2": {"move_off_the_site_Å": 0.02, "height_over_the_clean_face's_outermost_atoms_Å": -1.96, "nearest_neighbours_Å": {"Co": [2.49, 2.49, 2.49, 2.49, 2.49, 2.49, 2.5, 2.5, 2.51, 2.51, 2.51, 2.51]}, "bader_charge_e": 0.15, "largest_move_of_a_film_atom_Å": 0.06, "change_of_the_cell's_moment_μB": -2.5, "it_and_its_neighbours_Å": "Zn 0.00 0.00 -1.96; Co -1.25 -0.72 -3.99; Co 1.25 -0.72 -3.99; Co 0.00 1.45 0.06; Co 1.26 -0.73 0.06; Co -1.26 -0.73 0.06; Co 0.00 1.44 -3.99; Co 1.26 -2.17 -1.93; Co -1.26 -2.17 -1.93; Co -2.51 0.00 -1.93; Co 2.51 0.00 -1.93; Co -1.25 2.17 -1.93; Co 1.25 2.17 -1.93"}}, {"site_under_the_outermost_atoms_Å": 4.0, "the_guest_lies": "in the site", "formation_energy_eV": {"rev-vdW-DF2": 0.15, "RPBE": 0.21, "BEEF-vdW": 0.21, "r²SCAN+rVV10": 0.26, "range": "0.11 eV, 53% of their mean size", "signs": "agree"}, "in_rev-vdW-DF2": {"move_off_the_site_Å": 0.03, "height_over_the_clean_face's_outermost_atoms_Å": -3.93, "nearest_neighbours_Å": {"Co": [2.5, 2.5, 2.5, 2.5, 2.5, 2.5, 2.5, 2.5, 2.5, 2.5, 2.5, 2.5]}, "bader_charge_e": 0.13, "largest_move_of_a_film_atom_Å": 0.06, "change_of_the_cell's_moment_μB": -2.5, "it_and_its_neighbours_Å": "Zn 0.00 0.00 -3.93; Co -1.25 0.72 -5.97; Co 1.25 0.72 -5.97; Co 0.00 -1.44 -5.97; Co -1.25 0.72 -1.89; Co 1.25 0.72 -1.89; Co 0.00 -1.44 -1.89; Co -1.26 2.17 -3.96; Co -2.50 0.00 -3.96; Co -1.25 -2.17 -3.96; Co 1.26 2.17 -3.96; Co 1.25 -2.17 -3.96; Co 2.50 0.00 -3.96"}}], "run_times": ["rev-vdW-DF2 single points on a crystal at several volumes in VASP, 2 runs (2 atoms): 432 to 471 s each on 16 vCPUs (AMD EPYC).", "RPBE single points on a crystal at several volumes in VASP, 2 runs (2 atoms): 47 to 76 s each on 16 vCPUs (AMD EPYC).", "BEEF-vdW single points on a crystal at several volumes in VASP, 2 runs (2 atoms): 263 to 399 s each on 16 vCPUs (AMD EPYC, Intel Xeon).", "r²SCAN+rVV10 single points on a crystal at several volumes in VASP, 2 runs (2 atoms): 166 to 214 s each on 16 vCPUs (AMD EPYC).", "a search with the learned potential PET-MAD, 4 runs (54 atoms): 45 to 94 s each on 16 vCPUs (AMD EPYC).", "rev-vdW-DF2 relaxation of a slab in VASP, with the learned potential PET-MAD choosing the steps, 5 runs (54 atoms): 1,982 to 2,929 s each on 16 vCPUs (AMD EPYC, Intel Xeon).", "rev-vdW-DF2 single point on a slab in VASP, with Bader's charges by critic2, 4 runs (54 atoms): 1,948 to 3,078 s each on 16 vCPUs (AMD EPYC, Intel Xeon).", "RPBE, BEEF-vdW and r²SCAN+rVV10 single points on a slab in VASP, 4 runs (54 atoms): 8,213 to 10,706 s each on 16 vCPUs (AMD EPYC, Intel Xeon)."]}